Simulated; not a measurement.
{"material": "A free film of monoclinic (P2₁/c) ZrO2 with (011) faces, 8 layers of cations thick, at its crystal's own lattice, with 3 × (NH3 taken up) on each face of the cell", "series": ["A free film of monoclinic (P2₁/c) ZrO2 with (011) faces, 8 layers of cations thick, at its crystal's own lattice, with both faces ended alike. What changes is the ending.", "A free film of a compound in the phase monoclinic (P2₁/c) with (011) faces, 8 layers of cations thick, at its crystal's own lattice, with 3 × (NH3 taken up) on each face of the cell. What changes is the compound.", "A free film of monoclinic (P2₁/c) ZrO2 with (011) faces, 8 layers of cations thick, at its crystal's own lattice, with n × (NH3 taken up) on each face of the cell. What changes is the number n.", "A free film of ZrO2 with faces that come from the fluorite cube's {110}, 8 layers of cations thick, at its crystal's own lattice, with 3 × (NH3 taken up) on each face of the cell. What changes is the phase and its face."], "method": "Plane-wave PAW DFT in VASP 6.6.1, with static nuclei and a 600 eV cutoff, on a neutral periodic film of Zr16O32H18N6 with 14 Å of vacuum and a dipole correction. It was cut from the crystal's r²SCAN+rVV10 structure (indexed on a cell of 5.130, 5.234 and 5.291 Å at 90.0°, 99.1° and 90.0°), with a face of 5.130 × 7.442 Å at 83.5°. Energies are on a 3×1 k-mesh that is shifted off Γ. Levels are on a 2×2 one with Γ, which can miss a band's edge, and so are HSE06's energies, as differences from r²SCAN+rVV10's. One-shot HSE06 is HSE06's energy and levels on r²SCAN+rVV10's orbitals, without self-consistency. There is no vibrational energy, substrate or electrode. The learned potential PET-MAD, with an electrostatic term of ours, relaxed 731 arrangements of a face on 1 cut of the crystal, with the inside held, and then 48 whole films. It also relaxed 1 start made from the forms that like films take at another thickness or strain, in a smaller cell or in a like compound. With steps from PET-MAD, r²SCAN+rVV10 relaxed 3 structures, and this is the lowest that keeps the phase. The others ended +0.01 and +0.03 eV from it. No larger cell was searched, and no other phase unless this film or a like one fell into it. Every atom was free, with no symmetry. The other functionals' values are single points on that structure and on its crystal's. By our own marks, a film keeps its phase if at most a twentieth of its middle layers' bonds break, as few are new, and as vectors they lie within 0.42 Å of the crystal's on average. A bond that moves by over 1.2 Å counts as broken.", "known_errors": ["r²SCAN+rVV10's adsorption energies of water, with no vibrations, against 10 heats measured on oxides' powders: 39% off on average (our mark is 25%), and 10 are too large in size; the changes between them are 59% off (mark 50%), and 26 of 33 go the right way. This missed our marks.", "r²SCAN+rVV10's adsorption energies of water and ammonia, with no vibrations, against 6 from thermal desorption off single faces of TiO2 and MgO: 24% off on average (our mark is 25%), and 5 are too large in size; the changes between them are 40% off (mark 50%), and 6 of 6 go the right way. This met our marks.", "r²SCAN+rVV10's surface energies with water, against 7 measured on powders: 62% off on average (our mark is 25%), and 0 are too large in size; the changes between them are 92% off (mark 50%), and 13 of 17 go the right way. This missed our marks.", "The crystals' ionisation energies in HSE06, one-shot or self-consistent, against 9 from photoemission on oxides and GaN: 7% off on average (our mark is 10%), and 3 are too large in size; the changes between them are 71% off (mark 50%), and 24 of 27 go the right way. This missed our marks.", "A search with twice the effort, from another seed, found a lower form, by over 0.02 J/m², in 3 of 34 films with an ending or moved ions that keep their phase. The largest gain was 0.09 J/m², or 8% of their mean surface energy.", "The records give the forms so found, but a film with no such start may have missed as much.", "With hydrogen on the faces, the levels depend on which of several nearly tied arrangements is lowest. In 33 of our first 94 watered films with several forms, those within 0.1 eV of each other differed by over 0.5 eV in the vacuum's step, and by up to 1.9 eV, or 30% of an ionisation energy.", "In PBEsol, Quantum ESPRESSO's energies for each area differ from VASP's by 1.1% on average, in 82 of our bare films.", "On average over the 319 of our bare ZrO2 films that had both, one-shot HSE06 differs from self-consistent HSE06 by 0.2% in the energy for each area, +0.05 eV (+0.6%) in the ionisation energy and +0.12 eV (+2.4%) in the gap."], "thickness_at_the_crystal's_density_nm": 1.48, "r²SCAN+rVV10_phase": "Of the 78 bonds that its middle has as cut, it has broken 0, and it has made 0 new. As vectors they lie 0.06 Å from the crystal's. The coordination there is 6.7. So it keeps its phase.", "energies": {"about": "The film's energy over that of its crystal and the gases, for the area of its two faces, so it's their mean. The cell takes up 6 NH3, as free molecules at 0 K.", "surface_energy_J_per_m2": {"r²SCAN+rVV10": 0.324, "r²SCAN": 0.322, "PBEsol": 0.248, "LDA": -0.007, "one-shot HSE06": 0.408, "spread_as_percent_of_the_main_value": 128}, "the_compound's_usual_phase": "monoclinic (P2₁/c)", "the_film's_energy_over_that_phase's_crystal_and_the_gases_meV_per_cation": {"r²SCAN+rVV10": 95.9, "r²SCAN": 95.4, "PBEsol": 73.4, "LDA": -2.2, "one-shot HSE06": 120.7}, "coverage": "7.91 × (NH3 taken up) per nm²", "energy_of_the_change_from_the_bare_film_eV": {"for": "each (NH3 taken up)", "r²SCAN+rVV10": -1.166, "r²SCAN": -1.0, "PBEsol": -0.98, "LDA": -1.339, "one-shot HSE06": -0.851, "methods_agree_on_the_sign": "yes"}}, "r²SCAN+rVV10_stress": {"about": "The film's stress beyond its crystal's, as the mean of its two faces. It's positive where a face would shrink, and x is along the cell's first axis.", "surface_stress_N_per_m": {"xx": -0.94, "yy": 0.49, "xy": 0.24}}, "levels_eV": {"the_top's_vacuum_over_the_bottom's": {"r²SCAN+rVV10": 0.0, "r²SCAN": 0.0, "PBEsol": 0.0, "LDA": 0.0}, "about_the_edges": "Against the vacuum beside each face. The film's own edges are its last filled and first empty levels, wherever in the film they lie. The crystal's edges are those of the bulk, placed by the mean potential at the middle layers' cations, so they leave out surface states and confinement.", "the_film's_own_edges": {"r²SCAN+rVV10": {"top": {"ionisation_energy": 4.24, "electron_affinity": 0.72}, "bottom": {"ionisation_energy": 4.24, "electron_affinity": 0.72}, "gap": 3.52}, "one-shot HSE06": {"top": {"ionisation_energy": 4.91, "electron_affinity": 0.75}, "bottom": {"ionisation_energy": 4.91, "electron_affinity": 0.74}, "gap": 4.17}}, "the_crystal's_edges": {"r²SCAN+rVV10": {"top": {"ionisation_energy": 4.44, "electron_affinity": 0.29}, "bottom": {"ionisation_energy": 4.43, "electron_affinity": 0.29}, "gap": 4.15}, "one-shot HSE06": {"top": {"ionisation_energy": 5.16, "electron_affinity": -0.15}, "bottom": {"ionisation_energy": 5.16, "electron_affinity": -0.15}, "gap": 5.31}}, "change_in_the_crystal's_ionisation_energy_from_the_bare_film_as_the_faces'_mean": {"r²SCAN+rVV10": -1.86, "one-shot HSE06": -1.86, "methods_agree_on_the_sign": "yes"}}, "r²SCAN+rVV10_structure": {"about": "Coordinations are Hoppe's effective ones, with their weighted bond lengths. An anion's charge is Bader's, with its hydrogens'. A face's anions are those down to 1.2 Å under its outer layer of cations.", "space_group_within_0.05_A": "P-1", "its_cut_leaves_two_like_faces": true, "the_crystal": {"coordination": 6.7, "bond_A": 2.143, "bader_charge_e": 2.67, "anions": ["4 O on 3 cations at 2.10 Å, -1.31 e", "4 O on 4 cations at 2.21 Å, -1.36 e"]}, "layers_of_cations_from_the_top": {"coordination": [6.6, 6.7, 6.7, 6.7, 6.7, 6.7, 6.7, 6.6], "bond_A": [2.159, 2.138, 2.139, 2.142, 2.142, 2.139, 2.138, 2.159], "bader_charge_e": [2.65, 2.67, 2.67, 2.67, 2.67, 2.67, 2.67, 2.65]}, "spacings_between_them_A": [1.507, 2.158, 1.554, 2.156, 1.554, 2.158, 1.507], "their_changes_from_the_crystal's_percent": [-2.9, 0.6, 0.1, 0.5, 0.2, 0.6, -2.9], "each_face's_anions_and_any_foreign_ones_inside": {"top": ["1 NH2 on 1 cation at 2.20 Å, -0.67 e", "2 NH3 on 1 cation at 2.43 Å, +0.02 e", "4 O on 3 cations at 2.12 Å, -1.32 e", "1 OH on 2 cations at 2.21 Å, -0.71 e"], "bottom": ["1 NH2 on 1 cation at 2.20 Å, -0.67 e", "2 NH3 on 1 cation at 2.43 Å, +0.02 e", "4 O on 3 cations at 2.12 Å, -1.32 e", "1 OH on 2 cations at 2.21 Å, -0.72 e"]}, "cell_A": [[5.13, 0.0, 0.0], [0.84, 7.395, 0.0], [0.0, 0.0, 32.4]], "fractional_positions": {"H": "0.8670 0.8825 0.7843; 0.5641 0.4450 0.7798; 0.3195 0.9649 0.7798; 0.8109 0.2843 0.7755; 0.7853 0.6852 0.7667; 0.4304 0.1482 0.7602; 0.0358 0.7671 0.7471; 0.1657 0.0692 0.7393; 0.1412 0.4472 0.7289; 0.7902 0.0638 0.2712; 0.7661 0.4422 0.2607; 0.8963 0.7443 0.2528; 0.5015 0.3632 0.2399; 0.1468 0.8260 0.2333; 0.1203 0.2271 0.2246; 0.6125 0.5465 0.2203; 0.3671 0.0664 0.2202; 0.0650 0.6288 0.2157", "N": "0.6626 0.3567 0.7599; 0.8529 0.8045 0.7589; 0.3453 0.0319 0.7531; 0.5866 0.4795 0.2469; 0.0792 0.7067 0.2411; 0.2688 0.1547 0.2401", "O": "0.2543 0.5102 0.7117; 0.8712 0.1144 0.7018; 0.7590 0.6364 0.6924; 0.4081 0.1611 0.6749; 0.2708 0.8396 0.6730; 0.9219 0.3611 0.6443; 0.8183 0.8862 0.6387; 0.4350 0.4862 0.6357; 0.3306 0.0068 0.5944; 0.9516 0.6214 0.5893; 0.8538 0.1437 0.5840; 0.4911 0.6642 0.5591; 0.3559 0.3421 0.5559; 0.9958 0.8650 0.5301; 0.8956 0.3871 0.5253; 0.5198 0.9985 0.5201; 0.4117 0.5126 0.4799; 0.0358 0.1240 0.4748; 0.9357 0.6461 0.4699; 0.5755 0.1689 0.4442; 0.4404 0.8468 0.4409; 0.0776 0.3673 0.4160; 0.9799 0.8897 0.4107; 0.6008 0.5042 0.4057; 0.4965 0.0250 0.3643; 0.1133 0.6249 0.3613; 0.0096 0.1500 0.3557; 0.6607 0.6715 0.3271; 0.5235 0.3500 0.3251; 0.1725 0.8748 0.3076; 0.0603 0.3969 0.2982; 0.6771 0.0007 0.2883", "Zr": "0.6172 0.9107 0.6964; 0.6267 0.3688 0.6923; 0.0799 0.6253 0.6523; 0.0898 0.0888 0.6434; 0.6772 0.4189 0.5867; 0.6872 0.8781 0.5758; 0.1606 0.1305 0.5380; 0.1681 0.5880 0.5285; 0.7634 0.9231 0.4715; 0.7709 0.3805 0.4620; 0.2444 0.6330 0.4242; 0.2542 0.0922 0.4133; 0.8418 0.4223 0.3566; 0.8516 0.8858 0.3478; 0.3049 0.1424 0.3077; 0.3144 0.6005 0.3036"}}, "run_times": ["a crystal's r²SCAN+rVV10 relaxation in VASP, with steps from PET-MAD (12 atoms): 274 s on 16 vCPUs (AMD EPYC).", "a search of the faces with the learned potential PET-MAD, 5 runs (48 to 72 atoms): 86 to 684 s each on 16 vCPUs (AMD EPYC, Intel Xeon).", "a film's r²SCAN+rVV10 relaxation in VASP, with steps from PET-MAD, 4 runs (48 to 72 atoms): 644 to 1,148 s each on 16 vCPUs (AMD EPYC, Intel Xeon).", "relaxations with the learned potential PET-MAD, 4 runs (48 to 72 atoms): 33 to 56 s each on 8 vCPUs (AMD EPYC, Intel Xeon).", "a film's single points in VASP, in r²SCAN+rVV10, r²SCAN, PBEsol and the LDA, with Bader's charges by critic2, 2 runs (48 to 72 atoms): 1,017 to 1,392 s each on 16 vCPUs (AMD EPYC).", "a film's one-shot HSE06 single point in VASP, after one in r²SCAN+rVV10, 2 runs (48 to 72 atoms): 877 to 1,547 s each on 16 vCPUs (AMD EPYC).", "a crystal's single points in VASP, in r²SCAN+rVV10, r²SCAN, PBEsol and the LDA, with Bader's charges by critic2 (12 atoms): 224 s on 8 vCPUs (AMD EPYC).", "a crystal's one-shot HSE06 single point in VASP, after one in r²SCAN+rVV10, 2 runs (12 atoms): 176 to 197 s each on 8 vCPUs (AMD EPYC).", "a crystal's single points in VASP, in r²SCAN+rVV10, r²SCAN, PBEsol and the LDA, with Bader's charges by critic2 (12 atoms): 179 s on 16 vCPUs (AMD EPYC).", "a film's HSE06 single point in VASP, after one in r²SCAN+rVV10 (48 atoms): 4,345 s on 32 vCPUs (AMD EPYC).", "a crystal's HSE06 single point in VASP, after one in r²SCAN+rVV10 (12 atoms): 1,175 s on 32 vCPUs (AMD EPYC).", "a molecule's r²SCAN+rVV10 relaxation in VASP, and its single points in the other functionals (4 atoms): 344 s on 16 vCPUs (Intel Xeon)."]}